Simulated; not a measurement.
{"formula": "Ba4IrBr4", "space_group": "C2/m", "property": "plasma frequency and Fermi velocity", "method": {"name": "r²SCAN+rVV10", "program": "The DFT code and BoltzTraP2 26.3.1", "known_error": "In our tests on 28 metals, its plasma frequencies missed the measured ones by 13% in the median and were mostly too high, most of all in the magnets Fe and FeSn, at 1.7 and 2.6 times the measured."}, "notes": ["BoltzTraP2 interpolated the bands from 468 irreducible k-points. The sums over the Fermi surface are at 300 K, without spin–orbit coupling. The plasma frequency is Drude's, unscreened. All electrons are taken to have one mean free path λ, which isn't calculated. Correlations that make electrons heavier are left out."], "caution": "Some of these results are doubtful; see the notes after them.", "values": {"plasma_frequency_eV": 1.53, "rms_fermi_velocity_1e5_m_per_s": 2.94, "resistivity_times_mean_free_path_1e-16_ohm_m2": 63.6, "lowest_plasma_frequency_eV": 0.43, "highest_plasma_frequency_eV": 2.54, "resistivity_times_mean_free_path_along_best_axis_1e-16_ohm_m2": 23.1, "resistivity_times_mean_free_path_along_worst_axis_1e-16_ohm_m2": 717}, "structure": {"cell": {"a": 16.222, "b": 4.721, "c": 9.038, "beta": 111.29}, "sites": [["Ba", "4i", 0.1597, 0, 0.2723], ["Ba", "4i", 0.4229, 0, 0.1569], ["Ir", "2a", 0, 0, 0], ["Br", "4i", 0.2347, 0, 0.8293], ["Br", "4i", 0.3872, 0, 0.5227]], "relaxed_in": "r²SCAN+rVV10", "starting_structure": "a calculated one from the Alexandria database"}, "ground_state": {"method": "r²SCAN+rVV10", "program": "dft", "energy_above_hull_meV_per_atom": 22, "magnetic_order": "none"}, "notes_on_the_results": {"notes": ["The plasma frequency is 2.54 eV along b, 0.60 at 18° from a and 0.43 at 18° from the normal to the ab plane, with a root mean square of 1.53. On their own k-mesh, these sums have 0.37 states per eV and atom at the Fermi level.", "The resistivity times λ is 23.1 × 10⁻¹⁶ Ω m² along b, 396 at 18° from a and 717 at 18° from the normal to the ab plane, with a harmonic mean of 63.6.", "Its free electrons move almost only along one direction. Such a metal often opens a gap by a Peierls distortion, which needs a larger cell or less symmetry than the relaxation allows.", "The remaining notes are on the crystal's structure and ground state.", "The crystal's relaxation moved far from the starting structure."]}, "run_times": {"this_property": ["r²SCAN+rVV10 single point with band energies, 5 runs (9 atoms, 144 k-points): from 14 s (bands at 205 k-points) to 28 s (bands at 320 k-points) on 16 vCPUs (Intel Xeon), summing to 1.9 min.", "BoltzTraP2, band interpolation and Boltzmann transport, 3 runs (9 atoms, 2 bands): from 2 s (64 irreducible k-points) to 2 s (468 irreducible k-points) on 4 vCPUs (Intel Xeon), summing to 6 s.", "Together these used 31 vCPU-minutes."]}}